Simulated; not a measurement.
{"formula": "Mg3Cd", "space_group": "P6_3/mmc", "property": "sound speeds, the Debye temperature, and rough estimates of the thermal conductivity", "method": {"name": "Christoffel's equation for sound, starting from the crystal as relaxed in OFR2", "program": "VASP 6.6.1", "run_in": "OFR2", "by_quantity": ["Debye temperature, longitudinal speed of sound, transverse speed of sound: OFR2, from the elastic constants"], "in_general": "The elastic constants, from strained cells in the ground state's own method, give the speeds and the Debye temperature. Cahill's model gives the conductivity of a glass, and Slack's formula a rough one for the crystal, with no scattering calculated and the anharmonicity guessed from Poisson's ratio. In our test on 51 measured crystals, with r²SCAN's elastic constants, Slack's was typically off by a factor of 2.6, either way. The ground state's own program gives the stresses. Our own scripts fit the elastic constants to them, and apply the published formulas."}, "values": {"longitudinal_sound_speed_of_a_polycrystal_in_km/s": 4.7, "shear_sound_speed_of_a_polycrystal_in_km/s": 2.65, "Debye_mean_of_the_sound_speeds_in_km/s": 2.95, "highest_sound_speed_in_any_direction_in_km/s": 4.73, "lowest_sound_speed_in_any_direction_in_km/s": 2.51, "acoustic_impedance_of_a_polycrystal_in_MRayl": 17.4, "Debye_temperature_from_the_elastic_constants_in_K": 319, "least_lattice_thermal_conductivity_at_300_K_by_Cahill's_model_in_W/(m_K)": 0.68, "lattice_thermal_conductivity_at_300_K_by_Slack's_formula_in_W/(m_K)": null}, "structure": {"cell": {"a": 6.2, "c": 5.001}, "sites": [["Mg", "6h", 0.832, 0.664, 0.25], ["Cd", "2c", "1/3", "2/3", 0.25]], "relaxed_in": "OFR2", "starting_structure": "a calculated one from the Materials Project"}, "notes_on_the_results": {"notes": ["Sound, from the elastic constants by VASP's OFR2: in a polycrystal 4.70 km/s lengthwise and 2.65 in shear, from a bulk modulus of 47.2 GPa, a shear modulus of 26.0 GPa and a density of 3.70 g/cm³. Its acoustic impedance is 17.4 MRayl.", "The three waves' speeds in km/s are 4.69, 2.74 and 2.51 along a; 4.72, 2.74 and 2.74 along c. Over all directions they range from 2.51 to 4.73.", "Debye temperature: 319 K, from a mean speed of 2.95 km/s, which is over the single crystal's directions and weights the slowest waves most.", "Cahill's model gives 0.68 W/(m K) at 300 K for the conductivity that its lattice would have as a glass, which is roughly the least that it could have.", "In OFR2 it is a metal, whose electrons carry and scatter heat, so Slack's estimate is left out."]}, "run_times": {"this_calculation": ["The learned potential PET-OMat, finite-difference Hessian to precondition DFT's relaxation, 4 runs (8 atoms): 7 to 8 s each on 4 vCPUs (Intel Xeon), summing to 30 s.", "VASP, OFR2 relaxation in a fixed cell for the elastic constants, 2 runs (8 atoms, 1,694 k-points, 2 steps): 20 to 22 min each on 16 vCPUs (AMD EPYC).", "VASP, OFR2 relaxation in a fixed cell for the elastic constants, 2 runs (8 atoms, 1,694 k-points): 20 min (4 steps) and 41 min (3 steps) on 32 vCPUs (AMD EPYC).", "Together these used 44 vCPU-hours."]}}